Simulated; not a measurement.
{"formula": "NaLi2CuBr4", "space_group": "I-42m", "property": "band gap", "method": {"name": "HSE06, without phonons or spin–orbit coupling, but for the values that name the coupling", "program": "dft"}, "notes": ["The remaining notes are on the crystal's structure and ground state.", "r²SCAN binds monovalent Cu in halides too weakly against divalent Cu and the metal, by 0.3 to 0.5 eV for each Cu atom in our tests against measurement. So it makes the real CuCl, CuBr and CuI unstable, and halides with less Cu too stable."], "structure": {"cell": {"a": 6.039, "c": 11.353}, "sites": [["Na", "2a", 0, 0, 0], ["Li", "4d", 0, 0.5, 0.25], ["Cu", "2b", 0, 0, 0.5], ["Br", "8i", 0.2263, 0.2263, 0.3675]], "relaxed_in": "r²SCAN+rVV10", "starting_structure": "a calculated one from the Alexandria database"}, "values": {"band_gap_eV": 4.03, "gap_type": "direct", "valence_top_at": "Γ", "conduction_bottom_at": "Γ", "least_direct_gap_eV": 4.03, "band_gap_with_spin_orbit_eV": 4.0}, "ground_state": {"method": "r²SCAN+rVV10", "program": "dft", "energy_above_hull_meV_per_atom": 66, "band_gap_eV": 2.65, "magnetic_order": "none"}, "notes_on_the_results": {"notes": ["The gap with spin–orbit coupling is HSE06's, less the 0.03 eV that the coupling takes from the gap in r²SCAN on this structure."], "on_the_method": {"known_error": "In our tests on ten ionic halides to which it gave 4 to 6 eV, HSE06 was 1.1 to 2.6 eV narrower than the measured band gap."}}, "run_times": {"this_property": ["HSE06 single point with band energies (8 atoms, 75 k-points, bands at 4 k-points): 22 s on 16 vCPUs (Intel Xeon).", "r²SCAN single point, 2 runs (8 atoms): 10 s (75 k-points) and 13 s (200 k-points) on 4 vCPUs (Intel Xeon).", "r²SCAN single point with band energies, 2 runs (8 atoms, 75 k-points): 11 s (bands at 3 k-points) and 16 s (bands at 49 k-points) on 4 vCPUs (Intel Xeon).", "r²SCAN+SOC single point with band energies (8 atoms, 75 k-points, with a search for the band edges over many further k-points): 28 s on 16 vCPUs (Intel Xeon).", "Together these used 17 vCPU-minutes.", "Of these, the runs added for a study of the band edges with spin–orbit coupling (methods run: r²SCAN, r²SCAN+SOC) used 11 vCPU-minutes.", "A calculation may also rest on runs that weren't added for it."]}}